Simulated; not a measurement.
{"formula": "Sr3In2F12", "space_group": "P4/mbm", "property": "electronic permittivity and Born charges", "method": {"name": "HSE06 perturbation theory, with the ions held, on the structure from r²SCAN", "program": "dft", "known_error": "In our tests of HSE06 on 19 crystals without moments, the electronic permittivity was typically 2% from the measured one, and at worst 35% too low."}, "notes": ["The indices and the reflectance, at normal incidence, hold well below the gap and above the vibrations, and the polarisability is by Clausius and Mossotti's relation. A single permittivity is a mean over directions, and the single index and the reflectance follow from the mean electronic permittivity. The principal indices are listed lowest first, and the birefringence is their spread.", "Tensors have x along a and y in the plane of a and b, and a Born tensor is that of the atom at its site's listed position, with a row for each direction of the field. An element's sites are numbered in the structure's order.", "The structure's stability wasn't tested in HSE06.", "The remaining notes are on the crystal's structure and ground state.", "The gap of a halide in r²SCAN is typically 25 to 35% too narrow, by our tests."], "structure": {"cell": {"a": 9.121, "c": 5.453}, "sites": [["Sr", "2a", 0, 0, 0], ["Sr", "4h", 0.1786, 0.6786, 0.5], ["In", "4g", 0.3647, 0.8647, 0], ["F", "4f", 0, 0.5, 0.2384], ["F", "4g", 0.1949, 0.6949, 0], ["F", "16l", 0.0587, 0.2162, 0.264]], "relaxed_in": "r²SCAN", "starting_structure": "a calculated one from the Open Quantum Materials Database"}, "values": {"electronic_permittivity": 2.3, "refractive_index": 1.52, "principal_refractive_indices": [1.518, 1.518, 1.518], "birefringence": 0.001, "reflectance_below_the_gap": 0.042, "electronic_polarisability_Å3_per_formula_unit": 16.4, "electronic_permittivity_tensor": [[2.31, 0, 0], [0, 2.31, 0], [0, 0, 2.3]], "born_charges_e": [{"site": "Sr1", "mean": 2.46, "tensor": [[2.65, 0, 0], [0, 2.65, 0], [0, 0, 2.07]]}, {"site": "Sr2", "mean": 2.53, "tensor": [[2.4, 0.07, 0], [0.07, 2.4, 0], [0, 0, 2.79]]}, {"site": "In", "mean": 3.18, "tensor": [[3.27, 0.13, 0], [0.13, 3.27, 0], [0, 0, 2.99]]}, {"site": "F1", "mean": -1.16, "tensor": [[-1.19, 0.18, 0], [0.18, -1.19, 0], [0, 0, -1.1]]}, {"site": "F2", "mean": -1.17, "tensor": [[-1.2, -0.26, 0], [-0.26, -1.2, 0], [0, 0, -1.12]]}, {"site": "F3", "mean": -1.15, "tensor": [[-1.13, -0.07, 0.08], [-0.07, -1.17, 0.03], [0.07, 0.06, -1.15]]}]}, "ground_state": {"method": "r²SCAN", "program": "dft", "energy_above_hull_meV_per_atom": 16, "magnetic_order": "none"}, "run_times": {"this_property": ["HSE06 single point (34 atoms, 8 k-points): 24 s on 16 vCPUs (Intel Xeon).", "HSE06 DFPT permittivity and Born charges with their ground state (34 atoms, 8 k-points, further k-points of its own for the field's response): 70 s on 16 vCPUs (AMD EPYC).", "Together these used 25 vCPU-minutes."]}}